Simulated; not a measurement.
{"property": "binding of a point defect to a dislocation", "host": "SiC", "host_structure": "4H", "dislocation": "basal 90° Shockley partial", "burgers_vector": "1/3⟨1-100⟩, 1.78 Å long", "line": "⟨11-20⟩", "glide_plane": "(0001)", "core": "Si core", "form": "glide set, with the single-period reconstruction, which in r²SCAN lies 0.08 eV/Å above the lowest form found", "defect": "interstitial N", "series": ["Interstitials at the basal 90° Shockley partial (Si core; single period) in 4H-SiC, by defect", "Interstitial N at the dislocations of 4H-SiC, by dislocation"], "definition": "The defect's energy in the perfect crystal less that at its best place found at the core, each over the same cell without it, so that a positive value means attraction. The defect is defined by the atoms added and removed, and may take any shape. The main value has the Fermi level at the middle of each method's own gap, and on each side the charge that HSE06 makes stable there, among those found. The cores' own bands keep their filling.", "cell": "A periodic cell of 896 atoms, 12.3 Å long along the line, has two straight dislocations of opposite sign, joined by a ribbon of single Shockley stacking fault. Each lies 19 Å from the nearest other, and the cell was strained to cancel its mean stress, except along the line. The two cores are chemically unlike. One dislocation takes the defect.", "method": "Plane-wave PAW DFT in our DFT code, at 0 K, with no vibrations or spin–orbit coupling. Every run has a cutoff of 330 eV (the middle of its fade, and below the program's default for many elements) and Gaussian smearing of 0.01 eV. r²SCAN relaxed the structures, at its own lattice. The values in HSE06 and a dielectric-dependent r²SCAN hybrid (15.1% exact exchange, which is 1/ε∞ in r²SCAN) are single points on those. Each supercell's energy follows our DFT code's search for lower electronic states, magnetic ones included. The reference is a perfect supercell of 896 atoms with the same length along the line. Forces are under 0.02 eV/Å, at the k-point (¼, ¼, ¼). Charged cells have Kumagai and Oba's correction, with r²SCAN's static permittivity (a mean of 10.0), and the two cells are aligned by the potential at the atoms farthest from the cores. A charge counts only where our own test finds its carriers bound to the defect, and not spread through the cell or along a core. A carrier that only a hybrid's own relaxation would trap is missed.", "search": "At the core the learned potential PET-MAD made 96 relaxations, from unlike hollows and other places and from random leaps. At each charge of the main search another learned potential relaxed 76 starts. In 288 more in all, the interstitial had changed places with a near atom. DFT relaxed 19 structures: the lowest of those, and at other charges its own lowest and some with a bond opened. The perfect crystal was searched likewise, with 25 in DFT.", "known_errors": "This kind of calculation missed its small check against measurements. In Si, r²SCAN binds neutral O 44% and neutral B 90% more strongly than measured, and neutral Au 53% more weakly, though measurements average over sites. A weaker check of sites, mostly against images of nitride alloys, passed with 9 of 10: in eight cases in GaN, AlN and diamond (four from one experiment) r²SCAN puts the solute on the observed side of the core, as its size alone would, and in GaN it picks the dislocation that gathers more Al, but not the one that gathers more Mg. Binding energies in other hosts, and the charge levels, are unchecked. In 15 repeats, a cell with 1.8 times the atoms changed r²SCAN's binding by 0.025 eV (3%) on average, and by up to 0.08 eV (20%) for a charged dopant in GaAs. In 5, a longer line changed it by 0.016 eV (1%) on average. In 29 random cases, two searches from different seeds, one twice as wide and neither with exchanges of atoms, gave main values within 0.05 eV in 25. For a vacancy and an interstitial in SiC they differed by 0.6 and 0.7 eV (19 and 66%). In 6 cases the energy at some charge differed by over 0.1 eV, so the other charges and the levels are less sure. On 67 bindings in 14 semiconductors, r²SCAN in VASP differed by 0.024 eV (2%) on average, and at most by 0.18 eV (43%), for Cu in InP. That leaves out five in which VASP ended in another spin state, and those in which it gave no value. In 58 tests of r²SCAN, PBEsol and RPBE on small cells, these settings gave forces within 0.5% of those at 600 eV with the default cores.", "charge": {"at_the_core": 0, "in_the_perfect_crystal": 0}, "binding_energy_eV": {"r²SCAN": 3.67, "HSE06": 3.65, "dielectric-dependent r²SCAN hybrid": 3.69}, "agreement": "All find attraction. They span 0.04 eV, or 1% of their mean size.", "by_charge": {"+3": {"r²SCAN at the core": "4 Si at 1.82–2.00 Å, 0.0 μB, but not stable while the clean core is neutral, so the core itself may hold these carriers", "r²SCAN in the perfect crystal": "4 Si at 1.86–1.91 Å, 0.0 μB"}, "+2": {"r²SCAN at the core": "1 C + 2 Si at 1.48–1.74 Å, 1.0 μB, but not stable while the clean core is neutral, so the core itself may hold these carriers", "r²SCAN in the perfect crystal": "4 Si at 1.87–1.91 Å, 1.0 μB"}, "+1": {"r²SCAN at the core": "1 C + 2 Si at 1.49–1.74 Å, 0.0 μB", "r²SCAN in the perfect crystal": "1 C + 2 Si at 1.32–1.77 Å, 0.0 μB", "binding_eV": {"r²SCAN": 4.12, "HSE06": 4.13}}, "0": {"r²SCAN at the core": "1 C + 2 Si at 1.49–1.74 Å, 1.0 μB", "r²SCAN in the perfect crystal": "1 C + 2 Si at 1.38–1.71 Å, 1.0 μB", "binding_eV": {"r²SCAN": 3.67, "HSE06": 3.65}}, "−1": {"r²SCAN at the core": "1 C + 2 Si at 1.49–1.75 Å, 0.0 μB", "r²SCAN in the perfect crystal": "1 C + 1 Si at 1.43–1.63 Å, 0.0 μB", "binding_eV": {"r²SCAN": 3.79, "HSE06": 3.73}}, "−3": {"r²SCAN at the core": "leaves electrons in a band", "r²SCAN in the perfect crystal": "leaves electrons in a band"}}, "charge_levels": {"about": "Transitions between the charges that count, in eV above the perfect crystal's valence edge, so with no shallow, hydrogen-like ones. HSE06 has only the charges that r²SCAN makes stable in or near its gap, at the core or in the crystal. The core's are given only within the window in which the clean core stays neutral, as judged by the clean array's bands and by opening a bond to trap two carriers.", "r²SCAN": {"crystal's_gap": 2.61, "in_the_perfect_crystal": {"+3/+2": 0.31, "+2/+1": 0.4, "+1/0": 0.58, "0/−1": 1.67}, "window": [0.51, 2.07], "at_the_core": {"+1/0": 1.02, "0/−1": 1.55}, "binding_eV_with_the_Fermi_level_at_the_window's_ends": [4.12, 3.79]}, "HSE06": {"crystal's_gap": 3.14, "in_the_perfect_crystal": {"+3/+2": 0.65, "+2/+1": 0.69, "+1/0": 0.96, "0/−1": 1.99}, "window": [0.76, 2.61], "at_the_core": {"+1/0": 1.44, "0/−1": 1.91}, "binding_eV_with_the_Fermi_level_at_the_window's_ends": [4.13, 3.73]}}, "by_place": {"about": "r²SCAN's binding at each unlike place that it relaxed, with the charge −1 there and in the perfect crystal. ", "columns": ["x from the core's middle (Å)", "y", "the clean site's volume (% over the crystal's)", "nearest atoms", "binding (eV)"], "rows": [[-0.5, 0.2, 6.5, "1 C + 2 Si at 1.49–1.75 Å", 3.79], [0.4, 0.3, 6.1, "1 C + 2 Si at 1.49–1.74 Å", 3.51]]}, "structures_in_r²SCAN": {"about": "Of the main states. Atoms are given in Å from the guest, with z along the line, and at the core y normal to (0001). The crystal's nearest neighbours are 1.89 Å apart. An interstitial's clean site is the six nearest atoms of the clean cell. A Löwdin charge depends on its basis, and suits only a comparison of the two places.", "clean_core": {"period_ang": 3.08, "in_6.16_ang_of_line": {"rings_of_3_4_5_or_7_atoms": {"5": 2, "7": 6}, "atoms_without_their_four_usual_neighbours": {"Si bonded to 3 C and 1 Si": 4}}, "shortest_and_longest_bonds_ang": {"Si–C": [1.84, 2.02], "Si–Si": [2.39, 2.39]}, "least_and_greatest_bond_angle_deg": [95, 134]}, "at_the_core": {"ang_from_the_core's_middle": 0.6, "side": "level with its middle", "clean_site's_Voronoi_volume_percent_over_the_crystal's": 6.5, "electron's_potential_energy_at_the_clean_site_over_the_far_atoms'_eV": 0.09, "nearest_atoms": "1 C + 2 Si at 1.49–1.74 Å", "host_atoms_that_moved_over_0.3_bonds": 1, "Lowdin_charge_e": -0.72, "moment_added_to_the_cell_muB": 1.0, "guest's_Hirshfeld_moment_muB": 0.01, "atoms": ["N 0.00 0.00 0.00", "C -1.17 -0.31 0.87", "Si -0.42 0.65 -1.50", "Si 1.62 0.49 0.40", "Si -0.98 -2.17 0.64", "Si -0.61 0.51 2.47", "C 2.42 -0.20 -1.10", "C -0.81 2.40 -1.09", "C 0.94 -2.69 0.54", "C 1.75 2.35 0.48", "C -1.52 -0.28 -2.58", "Si 1.95 -2.07 -1.02", "C 2.38 -0.23 1.93", "Si 1.62 0.58 -2.60", "Si -3.08 0.36 0.60", "C -0.81 2.34 2.09", "Si 0.94 3.03 -1.06", "Si -1.65 2.90 0.52"]}, "in_the_perfect_crystal": {"nearest_atoms": "1 C + 2 Si at 1.38–1.71 Å", "host_atoms_that_moved_over_0.3_bonds": 1, "Lowdin_charge_e": -0.73, "moment_added_to_the_cell_muB": 1.0, "guest's_Hirshfeld_moment_muB": 0.1, "relaxation_volume_from_the_cell's_pressure_ang3": 11.5, "atoms": ["N 0.00 0.00 0.00", "C 0.57 0.80 0.97", "Si 0.24 -1.62 0.40", "Si -0.69 1.01 -1.19", "C -0.64 -2.19 -1.12", "Si -0.59 1.22 2.27", "Si 2.27 1.21 0.63", "C 0.29 0.45 -2.65", "C -2.45 0.45 -1.09", "C -0.57 -2.06 2.04", "C 2.06 -2.06 0.52", "Si 0.29 -1.46 -2.59", "Si -2.39 -1.46 -1.06", "C -0.57 2.91 -0.98", "C -2.32 0.49 2.06", "C 2.96 0.49 -0.97"]}}, "run_times": ["r²SCAN relaxation of the host alone in the dipole's cell, with a search for lower electronic states, in our DFT code (896 atoms): 529 s on 32 vCPUs (AMD EPYC).", "a search of a defect's sites and shapes, with the learned potential PET-MAD, 2 runs (896 atoms): 566 to 631 s each on 16 vCPUs (AMD EPYC, Intel Xeon).", "r²SCAN relaxation of the defect in the dipole's cell, with a search for lower electronic states, in our DFT code, 19 runs (897 atoms): 36 to 122 s each on one H100.", "relaxations with a learned potential, and not DFT, 22 runs (897 atoms): 16 to 39 s each on one shared H100.", "r²SCAN relaxation of the host after the guest has left, in the dipole's cell, with a search for lower electronic states, in our DFT code, 6 runs (896 atoms): 35 to 57 s each on one H100.", "HSE06 single point of the defect in the dipole's cell, with a search for lower electronic states, in our DFT code, 4 runs (897 atoms): 62 to 65 s each on one H100.", "HSE06 single point of the host alone in the dipole's cell, with a search for lower electronic states, in our DFT code (896 atoms): 61 s on one H200.", "r²SCAN relaxation of carriers that the clean core traps, in the dipole's cell, with a search for lower electronic states, in our DFT code, 2 runs (896 atoms): 951 to 1,239 s each on 32 vCPUs (AMD EPYC).", "HSE06 single point of carriers that the clean core traps, in the dipole's cell, with a search for lower electronic states, in our DFT code (896 atoms): 58 s on one H100.", "dielectric-dependent r²SCAN hybrid single point of the defect in the dipole's cell, with a search for lower electronic states, in our DFT code (897 atoms): 92 s on one H100.", "dielectric-dependent r²SCAN hybrid single point of the host alone in the dipole's cell, with a search for lower electronic states, in our DFT code (896 atoms): 83 s on one H100.", "r²SCAN relaxation of the host alone in the perfect supercell, with a search for lower electronic states, in our DFT code (896 atoms): 455 s on 32 vCPUs (AMD EPYC).", "r²SCAN relaxation of the defect in the perfect supercell, with a search for lower electronic states, in our DFT code, 25 runs (897 atoms): 33 to 294 s each on one H100.", "HSE06 single point of the defect in the perfect supercell, with a search for lower electronic states, in our DFT code, 5 runs (897 atoms): 63 to 109 s each on one H100.", "HSE06 single point of the host alone in the perfect supercell, with a search for lower electronic states, in our DFT code (896 atoms): 61 s on one H200.", "dielectric-dependent r²SCAN hybrid single point of the defect in the perfect supercell, with a search for lower electronic states, in our DFT code (897 atoms): 85 s on one H100.", "dielectric-dependent r²SCAN hybrid single point of the host alone in the perfect supercell, with a search for lower electronic states, in our DFT code (896 atoms): 88 s on one H100."]}